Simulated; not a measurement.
{"series": "exchange with a surface group, as the reaction changes (crystal: AlN; face: (10-10); cover of the other sites: none; other atom's group: H; at a surface Al atom)", "what_changes": "the reaction", "about": "These values are gathered from the members' own records, and the series may have further members that aren't given here. A pair of members is compared in the methods that have both. The methods disagree on it if two put it in opposite orders, each by more than any stated margin, and it's otherwise too close to tell if one is within that margin. Signs are counted likewise. A percentage is null where the mean size is within the margin. Agreement between methods doesn't show that they're right.", "quantities": [{"quantity": "the barrier from the lowest earlier minimum on the surface to the saddle, in eV"}, {"quantity": "the largest rise on the whole way from the reactants to the products, any desorption included, in eV"}, {"quantity": "the saddle's energy from the gas, in eV", "methods_and_checks": ["Plane-wave PAW DFT on slabs in VASP 6.6.1, with no zero-point terms. A learned potential proposed the structures, r²SCAN+rVV10 converged them, and any other method is a single point on those. This sort of step hasn't been checked against measurements. Where 17 of our saddles' energies from the gas were set against experiments, mostly for small molecules on silicon and metals, r²SCAN+rVV10 was off by 0.38 eV on average (70% of their mean size), and too low in 16. On the same structures the error was 0.30 eV (55%) in rev-vdW-DF2, 0.28 eV (51%) in RPBE. These checks, and any counts of repeated searches, are from calculations in our DFT code, another code. On our DFT code's structures for 81 cases, VASP's barriers and energies differed from that code's by a mean 0.016 eV in r²SCAN+rVV10 (1.4% of their mean size), by 0.009 eV or less in HSE06-D3(BJ) and RPBE (under 1%), and by 0.031 eV in rev-vdW-DF2 (3%). In the 38 quickest of 64 cases that were repeated whole, r²SCAN+rVV10's values differed by a median 0.013 eV (1%). But three of those searches ended with another path or site, and had values up to fourfold, or 1.5 eV, apart. RPBE has no dispersion term, so can put a state that dispersion binds, as it does a large adsorbed molecule, far too high. The methods' agreement is therefore also counted without it."], "members": [{"member": "AlCl₃(g) + NH₂* → NH(AlCl₂)* + HCl(g)", "note": "No saddle was found, and the barrier is unknown."}, {"member": "B(C₂H₅)₃(g) + NH₂* → NH(B(C₂H₅)₂)* + C₂H₆(g)", "note": "Its own record lists a doubt.", "r²SCAN+rVV10": 0.29, "HSE06-D3(BJ)": 0.09, "rev-vdW-DF2": 0.37, "RPBE": 1.51}, {"member": "NH₃(g) + Cl* → NH₂* + HCl(g)", "note": "Its own record lists a doubt. Its largest rise ends at a product far above its lowest.", "r²SCAN+rVV10": 0.84, "HSE06-D3(BJ)": 0.91, "rev-vdW-DF2": 0.78, "RPBE": 1.26}, {"member": "NH₃(g) + C₂H₅* → NH₂* + C₂H₆(g)", "note": "Its own record lists a doubt.", "r²SCAN+rVV10": -0.79, "HSE06-D3(BJ)": -0.68, "rev-vdW-DF2": -0.71, "RPBE": -0.26}, {"member": "N₂H₄(g) + H* → N₂H₃* + H₂(g)", "note": "Only a later part of the step has a saddle."}, {"member": "SiH₂Cl₂(g) + NH₂* → NH(SiH₂Cl)* + HCl(g)", "note": "The path rises with no saddle."}, {"member": "Zn(C₂H₅)₂(g) + NH₂* → NH(ZnC₂H₅)* + C₂H₆(g)", "note": "Its own record lists a doubt. Its path starts with one bond already parted, for which no saddle was located.", "r²SCAN+rVV10": -1.76, "HSE06-D3(BJ)": -1.89, "rev-vdW-DF2": -1.37, "RPBE": 0.04}], "agreement": {"margin": 0.03, "all methods but RPBE": {"on_each_member's_sign": {"agree": 4, "disagree": 0}, "on_each_pair's_order": {"agree": 6, "disagree": 0}}, "all methods": {"on_each_member's_sign": {"agree": 3, "disagree": 1}, "on_each_pair's_order": {"agree": 4, "disagree": 2}}, "HSE06-D3(BJ) against r²SCAN+rVV10": {"on_each_member's_sign": {"agree": 4, "disagree": 0}, "on_each_pair's_order": {"agree": 6, "disagree": 0}, "mean_difference": -0.0375, "mean_absolute_difference_as_percent_of_the_mean_size": 13.9, "mean_absolute_difference_in_changes_between_members_as_percent_of_their_mean_size": 12.7}, "rev-vdW-DF2 against r²SCAN+rVV10": {"on_each_member's_sign": {"agree": 4, "disagree": 0}, "on_each_pair's_order": {"agree": 6, "disagree": 0}, "mean_difference": 0.123, "mean_absolute_difference_as_percent_of_the_mean_size": 16.6, "mean_absolute_difference_in_changes_between_members_as_percent_of_their_mean_size": 15.2}, "RPBE against r²SCAN+rVV10": {"on_each_member's_sign": {"agree": 3, "disagree": 1}, "on_each_pair's_order": {"agree": 4, "disagree": 2}, "mean_difference": 0.993, "mean_absolute_difference_as_percent_of_the_mean_size": 107.9, "mean_absolute_difference_in_changes_between_members_as_percent_of_their_mean_size": 54.4}}}, {"quantity": "the adsorption energy, in eV", "methods_and_checks": ["Plane-wave PAW DFT on slabs in VASP 6.6.1, with no zero-point terms. A learned potential proposed the structures, r²SCAN+rVV10 converged them, and any other method is a single point on those. This sort of step hasn't been checked against measurements. Where 17 of our saddles' energies from the gas were set against experiments, mostly for small molecules on silicon and metals, r²SCAN+rVV10 was off by 0.38 eV on average (70% of their mean size), and too low in 16. On the same structures the error was 0.30 eV (55%) in rev-vdW-DF2, 0.28 eV (51%) in RPBE. These checks, and any counts of repeated searches, are from calculations in our DFT code, another code. On our DFT code's structures for 81 cases, VASP's barriers and energies differed from that code's by a mean 0.016 eV in r²SCAN+rVV10 (1.4% of their mean size), by 0.009 eV or less in HSE06-D3(BJ) and RPBE (under 1%), and by 0.031 eV in rev-vdW-DF2 (3%). In the 38 quickest of 64 cases that were repeated whole, r²SCAN+rVV10's values differed by a median 0.013 eV (1%). But three of those searches ended with another path or site, and had values up to fourfold, or 1.5 eV, apart. RPBE has no dispersion term, so can put a state that dispersion binds, as it does a large adsorbed molecule, far too high. The methods' agreement is therefore also counted without it."], "members": [{"member": "AlCl₃(g) + NH₂* → NH(AlCl₂)* + HCl(g)", "note": "Its own record lists a doubt.", "r²SCAN+rVV10": -4.08, "HSE06-D3(BJ)": -4.36, "rev-vdW-DF2": -3.81, "RPBE": -2.61}, {"member": "B(C₂H₅)₃(g) + NH₂* → NH(B(C₂H₅)₂)* + C₂H₆(g)", "note": "Its own record lists a doubt. In its adsorbed state a bond of the surface's own has already changed.", "r²SCAN+rVV10": -1.62, "HSE06-D3(BJ)": -1.89, "rev-vdW-DF2": -1.49, "RPBE": -0.22}, {"member": "NH₃(g) + Cl* → NH₂* + HCl(g)", "note": "Its own record lists a doubt. Its largest rise ends at a product far above its lowest.", "r²SCAN+rVV10": -2.2, "HSE06-D3(BJ)": -2.2, "rev-vdW-DF2": -2.07, "RPBE": -1.54}, {"member": "NH₃(g) + C₂H₅* → NH₂* + C₂H₆(g)", "note": "Its own record lists a doubt.", "r²SCAN+rVV10": -2.06, "HSE06-D3(BJ)": -2.04, "rev-vdW-DF2": -1.92, "RPBE": -1.41}, {"member": "N₂H₄(g) + H* → N₂H₃* + H₂(g)", "note": "Its own record lists a doubt. Its path starts with one bond already parted, for which no saddle was located. Its largest rise ends at a product far above its lowest.", "r²SCAN+rVV10": -2.83, "HSE06-D3(BJ)": -2.77, "rev-vdW-DF2": -2.68, "RPBE": -1.87}, {"member": "SiH₂Cl₂(g) + NH₂* → NH(SiH₂Cl)* + HCl(g)", "note": "Its own record lists a doubt. In its adsorbed state a bond of the gas is already over 20% longer.", "r²SCAN+rVV10": -3.27, "HSE06-D3(BJ)": -3.51, "rev-vdW-DF2": -3.03, "RPBE": -2.02}], "agreement": {"margin": 0.03, "all methods but RPBE": {"on_each_member's_sign": {"agree": 6, "disagree": 0}, "on_each_pair's_order": {"agree": 15, "disagree": 0}}, "all methods": {"on_each_member's_sign": {"agree": 6, "disagree": 0}, "on_each_pair's_order": {"agree": 15, "disagree": 0}}, "HSE06-D3(BJ) against r²SCAN+rVV10": {"on_each_member's_sign": {"agree": 6, "disagree": 0}, "on_each_pair's_order": {"agree": 15, "disagree": 0}, "mean_difference": -0.118, "mean_absolute_difference_as_percent_of_the_mean_size": 5.4, "mean_absolute_difference_in_changes_between_members_as_percent_of_their_mean_size": 17.0}, "rev-vdW-DF2 against r²SCAN+rVV10": {"on_each_member's_sign": {"agree": 6, "disagree": 0}, "on_each_pair's_order": {"agree": 15, "disagree": 0}, "mean_difference": 0.177, "mean_absolute_difference_as_percent_of_the_mean_size": 6.6, "mean_absolute_difference_in_changes_between_members_as_percent_of_their_mean_size": 6.3}, "RPBE against r²SCAN+rVV10": {"on_each_member's_sign": {"agree": 6, "disagree": 0}, "on_each_pair's_order": {"agree": 15, "disagree": 0}, "mean_difference": 1.07, "mean_absolute_difference_as_percent_of_the_mean_size": 39.8, "mean_absolute_difference_in_changes_between_members_as_percent_of_their_mean_size": 39.9}}}, {"quantity": "the reaction energy, in eV", "methods_and_checks": ["Plane-wave PAW DFT on slabs in VASP 6.6.1, with no zero-point terms. A learned potential proposed the structures, r²SCAN+rVV10 converged them, and any other method is a single point on those. This sort of step hasn't been checked against measurements. Where 17 of our saddles' energies from the gas were set against experiments, mostly for small molecules on silicon and metals, r²SCAN+rVV10 was off by 0.38 eV on average (70% of their mean size), and too low in 16. On the same structures the error was 0.30 eV (55%) in rev-vdW-DF2, 0.28 eV (51%) in RPBE. These checks, and any counts of repeated searches, are from calculations in our DFT code, another code. On our DFT code's structures for 81 cases, VASP's barriers and energies differed from that code's by a mean 0.016 eV in r²SCAN+rVV10 (1.4% of their mean size), by 0.009 eV or less in HSE06-D3(BJ) and RPBE (under 1%), and by 0.031 eV in rev-vdW-DF2 (3%). In the 38 quickest of 64 cases that were repeated whole, r²SCAN+rVV10's values differed by a median 0.013 eV (1%). But three of those searches ended with another path or site, and had values up to fourfold, or 1.5 eV, apart. RPBE has no dispersion term, so can put a state that dispersion binds, as it does a large adsorbed molecule, far too high. The methods' agreement is therefore also counted without it."], "members": [{"member": "AlCl₃(g) + NH₂* → NH(AlCl₂)* + HCl(g)", "note": "Its own record lists a doubt.", "r²SCAN+rVV10": -1.5, "HSE06-D3(BJ)": -1.75, "rev-vdW-DF2": -1.4, "RPBE": -0.68}, {"member": "B(C₂H₅)₃(g) + NH₂* → NH(B(C₂H₅)₂)* + C₂H₆(g)", "note": "Its own record lists a doubt.", "r²SCAN+rVV10": -1.59, "HSE06-D3(BJ)": -1.77, "rev-vdW-DF2": -1.47, "RPBE": -0.86}, {"member": "NH₃(g) + Cl* → NH₂* + HCl(g)", "note": "Its own record lists a doubt. Its largest rise ends at a product far above its lowest.", "r²SCAN+rVV10": 0.74, "HSE06-D3(BJ)": 0.83, "rev-vdW-DF2": 0.63, "RPBE": 0.71}, {"member": "NH₃(g) + C₂H₅* → NH₂* + C₂H₆(g)", "note": "Its own record lists a doubt.", "HSE06-D3(BJ)": -0.98, "rev-vdW-DF2": -1.15, "RPBE": -1.32}, {"member": "N₂H₄(g) + H* → N₂H₃* + H₂(g)", "note": "Its own record lists a doubt. Its largest rise ends at a product far above its lowest.", "r²SCAN+rVV10": -2.04, "HSE06-D3(BJ)": -1.91, "rev-vdW-DF2": -1.94, "RPBE": -1.39}, {"member": "SiH₂Cl₂(g) + NH₂* → NH(SiH₂Cl)* + HCl(g)", "note": "Its own record lists a doubt. In its adsorbed state a bond of the gas is already over 20% longer.", "r²SCAN+rVV10": -0.38, "HSE06-D3(BJ)": -0.54, "rev-vdW-DF2": -0.28, "RPBE": 0.21}, {"member": "Zn(C₂H₅)₂(g) + NH₂* → NH(ZnC₂H₅)* + C₂H₆(g)", "note": "Its own record lists a doubt.", "r²SCAN+rVV10": -1.61, "HSE06-D3(BJ)": -1.71, "rev-vdW-DF2": -1.32, "RPBE": -0.65}]}]}